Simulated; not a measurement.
{"material": "amorphous Sb₃₄Se₆₆", "family": "selector and phase-change alloys", "design": {"base": "Se", "second": "Sb", "second_percent": 34, "third": null, "third_percent": 0, "fourth": null, "fourth_percent": 0}, "nominal_atomic_percent": {"Sb": 34.0, "Se": 66.0}, "method": "One cell of this glass. A learned potential (a NEP) made a melt of about 100 atoms at 1400 K. The DFT code then cooled it on r²SCAN+rVV10's own forces, from 1200 to 300 K at 14 K/ps under 0.3 GPa, at Γ, with large-core PAW datasets, a cutoff of 300 eV, a smearing of 0.15 eV, steps of 10 fs and a loose convergence of the electrons. It then relaxed the atoms and the volume at 0 K, with its usual datasets. One cell's values scatter about the glass's. The load was chosen to bring six trial glasses near their measured densities when a learned potential cooled them. So fast a quench leaves more disorder than a real glass has, and the composition may really crystallise or unmix. The DFT code calculated the cells in r²SCAN+rVV10 at Γ, without spin. A cell counts as relaxed if no force is over 0.15 eV/Å. A learned potential proposes how the ions follow a strain or a field, and directions in which it slides are pinned. That can leave one cell's modulus a fifth too high. The moduli are Voigt's averages, an upper bound. Neighbours are counted within 0.4 Å of the sum of their covalent radii but not across four-membered rings, and their means are over the atoms. The mean bond length averages each kind of bond's median. The formation energy is from the elements' crystals, in the same build and at the same cutoff but on their own k-meshes, with no correction. The electrons' responses are plain r²SCAN's. ε∞ and the Born charges are by perturbation theory, on a shifted 2×2×2 mesh. The spectrum is the DFT code's, of independent electrons on a 2×2×2 mesh, with the empty bands raised by HSE06's shift. Tauc's line is fitted where α is 100,000 to 400,000 per cm. The index is at 1550 nm, from that spectrum alone. The index leaves out the defects' absorption, below the Tauc gap or under 0.25 eV in r²SCAN. From that cut up to the foot of the range of Tauc's fit, or to 0.2 eV above the cut if that is higher, ε₂ is capped by a curve of Tauc's form, (1 − cut/E)², which is scaled to meet the spectrum there, so that ε₂ falls to zero with no step. That shape is a choice. The cut, and the share of ε₂ that the cap keeps, are the whole glass's. A nearly gapless cell's index can be a fifth from the others'. In plain r²SCAN this cell's gap is 1.12 eV at Γ, but 0.99 eV on the spectrum's mesh, so a gap at Γ overstates its band gap.", "check_against_measurements": "None of these values has been checked against measurements.", "atoms_in_the_cell": {"Sb": 34, "Se": 66}, "density_g_per_cm3": 5.048, "youngs_modulus_gpa": null, "mean_coordination": 2.42, "mean_bond_length_angstrom": 2.592, "formation_energy_ev_per_atom": -0.142, "static_dielectric_constant": 21.469, "refractive_index": 3.126, "tauc_gap_ev": 1.361, "bulk_modulus_gpa": null, "shear_modulus_gpa": null, "electronic_dielectric_constant": 9.877, "hse06_gap_between_levels_at_gamma_ev": 1.507, "failures": [], "structure_relaxed_by_dft": {"cubic_cell_side_angstrom": 14.544, "positions_angstrom": {"Sb": [[5.333, 11.195, 9.606], [5.366, 8.552, 3.141], [4.574, 2.514, 11.307], [10.869, 11.908, 4.2], [2.983, 11.848, 1.629], [0.178, 14.098, 3.491], [6.379, 0.575, 8.361], [9.258, 0.393, 1.316], [10.392, 11.124, 8.435], [7.904, 10.72, 13.522], [2.513, 0.268, 9.507], [13.902, 9.93, 6.558], [4.561, 7.478, 9.3], [12.075, 7.552, 9.117], [2.851, 10.878, 5.21], [5.073, 7.833, 12.847], [8.203, 0.853, 4.702], [9.418, 3.579, 8.253], [12.162, 0.418, 8.948], [11.598, 9.84, 12.861], [0.442, 3.844, 9.587], [8.121, 5.774, 4.448], [1.187, 0.881, 12.847], [14.403, 11.935, 11.825], [8.847, 5.044, 0.03], [2.053, 6.731, 2.085], [11.657, 0.559, 13.428], [5.843, 14.091, 0.349], [9.532, 8.261, 1.681], [4.881, 5.429, 5.839], [3.825, 0.548, 4.462], [11.44, 4.579, 11.551], [7.448, 11.014, 6.193], [13.766, 4.015, 14.288]], "Se": [[3.99, 1.384, 7.658], [13.819, 5.954, 6.669], [6.463, 2.502, 3.57], [7.863, 13.324, 13.39], [4.741, 11.682, 3.611], [13.652, 5.242, 2.054], [11.398, 2.784, 0.251], [8.658, 8.292, 4.13], [2.163, 5.111, 8.029], [6.863, 6.805, 6.779], [12.841, 13.144, 5.668], [5.401, 4.389, 12.958], [2.986, 3.027, 3.953], [8.039, 10.581, 1.523], [8.229, 9.719, 8.33], [2.695, 14.492, 2.1], [5.357, 10.512, 12.981], [2.703, 10.985, 9.963], [0.003, 7.72, 5.316], [1.124, 10.935, 3.172], [11.307, 9.616, 6.384], [6.938, 2.517, 10.02], [0.974, 3.076, 5.113], [14.176, 9.495, 12.698], [10.236, 1.69, 3.377], [5.201, 11.992, 7.079], [6.367, 3.248, 5.96], [1.891, 12.548, 8.385], [1.844, 3.576, 11.673], [10.446, 8.97, 10.622], [14.224, 7.373, 1.197], [6.661, 7.482, 10.772], [9.997, 5.414, 2.295], [12.192, 9.906, 3.147], [13.381, 1.335, 11.677], [5.655, 13.643, 10.396], [2.162, 5.522, 14.316], [11.931, 3.029, 8.685], [9.66, 0.056, 9.969], [5.519, 5.855, 3.238], [3.579, 8.347, 5.018], [10.762, 6.337, 13.373], [3.584, 8.642, 1.162], [13.343, 6.36, 11.013], [13.945, 2.101, 3.673], [4.22, 0.515, 13.167], [7.027, 1.808, 0.851], [12.824, 11.242, 1.223], [7.929, 13.414, 3.041], [9.437, 5.396, 10.098], [9.083, 12.925, 6.853], [11.777, 12.223, 11.839], [12.088, 4.948, 5.425], [0.438, 13.039, 14.082], [10.147, 5.63, 6.554], [11.766, 13.229, 2.005], [2.957, 7.945, 11.305], [1.675, 14.159, 5.596], [0.585, 1.993, 0.563], [7.46, 7.269, 0.379], [3.863, 3.921, 0.128], [11.882, 0.648, 6.331], [4.306, 4.836, 8.986], [0.541, 1.507, 8.37], [14.129, 9.2, 8.993], [9.763, 1.488, 11.852]]}}, "notes_on_the_results": {"why_null": "Values of youngs_modulus_gpa, bulk_modulus_gpa and shear_modulus_gpa that aren't known to be sound are left out."}, "run_times": ["melt and quench on a learned NEP in LAMMPS, and an anneal on PET-MAD-S 1.6, of which only 4 hot melts are used here, 6 runs (100 atoms): 1,310 to 1,643 s each on 4 vCPUs (AMD EPYC).", "r²SCAN+rVV10 dynamics in the DFT code, for one of a quench's four stages, 16 runs (100 atoms): 158 to 330 s each on one H200.", "r²SCAN+rVV10 relaxation, 4 runs (100 atoms): 100 to 160 s each on 8 vCPUs (AMD EPYC).", "r²SCAN optical spectrum and HSE06 levels in the DFT code, 4 runs (100 atoms): 133 to 197 s each on 16 vCPUs (AMD EPYC, Intel Xeon).", "r²SCAN+rVV10 elastic constants in the DFT code, with the ions' moves proposed by the learned potential PET-MAD-S 1.6, 4 runs (100 atoms): 192 to 575 s each on 16 vCPUs (AMD EPYC, Intel Xeon).", "r²SCAN response to a field in the DFT code, 4 runs (100 atoms): 367 to 3,628 s each on 16 vCPUs (AMD EPYC, Intel Xeon).", "r²SCAN+rVV10 force constants in the DFT code, along moves proposed by the learned potential PET-MAD-S 1.6, 4 runs (100 atoms): 136 to 377 s each on 16 vCPUs (AMD EPYC, Intel Xeon)."]}